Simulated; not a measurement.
{"formula": "VCrPd6", "space_group": "P4/mmm", "property": "relaxed structure and formation energy", "method": {"name": "r²SCAN", "program": "dft", "known_error": "On magnetic metals in our tests, it missed measured formation enthalpies by 0.08 eV per atom and volumes by 2% on average."}, "notes": ["A learned potential took the relaxation's first steps, and DFT finished it. No distortion of lower symmetry was looked for, except any that an order of spins or orbitals brings, so the crystal may be unstable against one.", "The hull is built from a list of measured and predicted phases of these elements, in the same method. Most of those were relaxed by a learned potential and then loosely by DFT, which in a few left the potential's cell as it was.", "In our tests the cohesive energies of 22 transition metals missed by 0.4 eV per atom on average, and a compound carries its elements' errors in proportion.", "The states at the Fermi level are averaged over about 0.1 eV.", "A label such as Pd1 counts that element's sites, in the structure's order.", "Our list of phases has no other structure of this formula, so none was compared.", "r²SCAN puts the magnetic metals Cr, Fe and Co too low in energy beside many of their compounds, so one that has been made can seem unstable, most of all where that element is among its competing phases. In our tests, the formation energies of CoSb, Co₂P, Zr₂Co, HfCo₂, FeGe, FeSi and Cr₃Si lay about 0.1 to 0.2 eV per atom above measured ones, but those of Pt's alloys with Cr or Fe (CrPt₃, FePt, FePt₃ and Fe₃Pt) lay about as far below.", "r²SCAN can give a metal moments that are too large, or that the real one lacks, and can choose the wrong order."], "values": {"formation_energy_eV_per_atom": -0.231, "energy_above_hull_meV_per_atom": 0, "cohesive_energy_eV_per_atom": 4.33, "band_gap_eV": 0.0, "states_at_fermi_level_per_eV_per_atom": 1.01, "unenhanced_sommerfeld_coefficient_mJ_per_K2_per_mol_of_atoms": 2.38, "density_g_per_cm3": 10.49, "volume_Å3_per_atom": 14.68, "magnetic_order": "antiferromagnetic", "kind_of_order_is_decided_in_this_method": true, "net_moment_μB_per_formula_unit": 0.0, "dimensions_of_bonding": 3, "is_polar": false, "nearest_neighbours_Å": {"Pd–Pd": 2.72, "V–Pd": 2.72, "Cr–Pd": 2.75}, "neighbours": {"V": "12 Pd (8 at 2.72 and 4 at 2.75 Å) [cuboctahedron]", "Cr": "12 Pd (4 at 2.75 and 8 at 2.78 Å) [cuboctahedron]", "Pd1": "8 Pd at 2.72 Å and 4 V at 2.75 Å [cuboctahedron]", "Pd2": "4 Cr at 2.75 Å and 8 Pd at 2.78 Å [cuboctahedron]", "Pd3": "2 V at 2.72 Å, 8 Pd (2 at 2.72, 4 at 2.75 and 2 at 2.78 Å) and 2 Cr at 2.78 Å [cuboctahedron]"}, "shortest_distances_of_other_pairs_Å": {"V–V": 3.88, "Cr–Cr": 3.88, "V–Cr": 3.89}, "lowest_mixture_of_other_formulas": [{"formula": "CrPd3", "space_group": "Pm-3m", "share_of_atoms": 0.5, "formation_energy_eV_per_atom": -0.161, "structure_is_from": "the Materials Project"}, {"formula": "VPd3", "space_group": "I4/mmm", "share_of_atoms": 0.5, "formation_energy_eV_per_atom": -0.278, "structure_is_from": "the Materials Project"}], "energy_above_that_mixture_meV_per_atom": -12}, "structure": {"cell": {"a": 3.883, "c": 7.788}, "sites": [["V", "1a", 0, 0, 0], ["Cr", "1b", 0, 0, 0.5], ["Pd", "1c", 0.5, 0.5, 0], ["Pd", "1d", 0.5, 0.5, 0.5], ["Pd", "4i", 0, 0.5, 0.2454]], "relaxed_in": "r²SCAN", "before_relaxation": {"source": "a calculated one from the Alexandria database", "space_group": "P4/mmm", "cell": {"a": 3.906, "c": 7.794}, "sites": [["V", "1a", 0, 0, 0], ["Cr", "1b", 0, 0, 0.5], ["Pd", "1c", 0.5, 0.5, 0], ["Pd", "1d", 0.5, 0.5, 0.5], ["Pd", "4i", 0, 0.5, 0.2433]]}}, "notes_on_the_results": {"notes": ["The formation energy is relative to bcc V, antiferromagnetic bcc Cr and fcc Pd (ferromagnetic in r²SCAN, unlike the real metal; the moments lower it by about 10 meV per atom)."]}, "run_times": {"relaxation_and_ground_state": ["The learned potential PET-OMat, first guess at the structure, which DFT may not use (8 atoms): 11 s on 4 vCPUs (AMD EPYC).", "r²SCAN single point, 10 runs (spin-polarised): from 18 s (8 atoms, 72 k-points) to 15 min (16 atoms, 192 k-points, light settings) on 4 vCPUs (AMD EPYC), summing to 28 min.", "r²SCAN single point, 5 runs (spin-polarised): from 16 s (16 atoms, 192 k-points, light settings) to 1.9 min (8 atoms, 810 k-points) on 16 vCPUs, summing to 5.0 min.", "r²SCAN relaxation, with its SCF unconverged, 2 runs (8 atoms, spin-polarised, 1 step): 50 s (300 k-points) and 2.4 min (384 k-points) on 16 vCPUs.", "r²SCAN relaxation, 3 runs (spin-polarised): from 84 s (16 atoms, 245 k-points, 6 steps) to 5.1 min (8 atoms, 384 k-points, 5 steps) on 16 vCPUs, summing to 11 min.", "r²SCAN single point, with its SCF unconverged, 2 runs (8 atoms, 810 k-points, spin-polarised): 4.0 to 8.5 min each on 4 vCPUs (AMD EPYC).", "r²SCAN single point with band energies (16 atoms, 392 k-points, bands at 100 k-points, spin-polarised): 2.4 min on 16 vCPUs (Intel Xeon).", "Together these used 8.4 vCPU-hours."]}}